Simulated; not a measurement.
{"formula": "La2Pd5Sb3", "space_group": "Cmc2_1", "property": "orbital make-up of the electronic states", "method": {"name": "r²SCAN, with Löwdin's projections of the states", "program": "our DFT code", "known_error": "In our tests on 61 crystals, our DFT code and VASP agreed within 0.05 eV on a centre and 1 point on a share nine times in ten, but another choice of orbitals often changes a share by 10 to 60% of itself, and typically moves a centre by 0.1 eV, or by 0.3 for an early metal's d and 0.7 for a metal's p."}, "notes": ["Our DFT code projects the states on free atoms' orbitals, made orthogonal by Löwdin's method, and our own script averages over energy, so counts and shares are approximate.", "A shell's centre is the mean energy of the middle 80% of its filled states, over all its element's atoms, and its marks are the means around their 10% and 90% points. Its count includes its share of the bonds, so a formally empty shell has one too.", "Energies are from the Fermi level, and states are counted down to −12 eV, or −17 for La 5d, Sb 5s and Sb 5p. A shell may have gaps between its marks, so its centre is a mean and needn't be a level. Weight in a distant band can pull a mark far out, and the centre too.", "Densities of states are of both spins, and are converged to about 5%, except beside narrow peaks and in dips. Those at the Fermi level are averaged over about 0.1 eV, so beside a steep edge they take in its tail.", "The rest of the states lies in shells that aren't named, such as most elements' outer s, or in no orbital, as between the atoms. Most metals' empty p shells aren't projected on, so their neighbours' counts and shares take in part of that weight.", "The d shell of La is wide enough to take in part of the neighbours' states, so its weight in the filled states and at the Fermi level can be too high.", "The f shell of La is empty in the free atom, so its count is mixed in from other states, and its weight in the filled states and at the Fermi level depends much on the projection.", "These states are calculated without spin–orbit coupling, which would split Sb 5p."], "caution": "The crystal's structure or ground state is in some doubt; see the notes after the results.", "values": {"filled_shells": {"La 5d": {"electrons_per_atom": 2.1, "centre_eV": -2.65, "lower_mark_eV": null, "upper_mark_eV": -0.5}, "La 4f": {"electrons_per_atom": 0.2, "centre_eV": -1.89, "lower_mark_eV": -4.5, "upper_mark_eV": -0.3}, "Pd 4d": {"electrons_per_atom": 9.4, "centre_eV": -3.08, "lower_mark_eV": -4.7, "upper_mark_eV": -1.5}, "Sb 5s": {"electrons_per_atom": 1.5, "centre_eV": -9.98, "lower_mark_eV": -10.8, "upper_mark_eV": -5.5}, "Sb 5p": {"electrons_per_atom": 3.5, "centre_eV": -3.34, "lower_mark_eV": -5.5, "upper_mark_eV": -0.7}}, "states_at_the_fermi_level_per_eV_per_atom": 0.4, "mean_states_per_eV_per_atom_in_ranges_from_the_fermi_level": {"−1.5 to 0 eV": 0.59, "−0.3 to 0 eV": 0.36, "0 to 0.3 eV": 0.45, "0 to 1.5 eV": 0.44}, "shares_at_the_fermi_level_percent": {"Pd 4d": 34, "Sb 5p": 30, "La 5d": 21, "La 4f": 3, "Sb 5s": 2, "the rest": 9}, "states_at_the_fermi_level_per_eV_per_atom_of_its_element": {"La 5d": 0.42, "La 4f": 0.059, "Pd 4d": 0.28, "Sb 5s": 0.027, "Sb 5p": 0.41}}, "structure": {"cell": {"a": 4.52, "b": 24.932, "c": 7.706}, "sites": [["La", "4a", 0, -0.0036, 0.0278], ["La", "4a", 0, 0.3345, 0], ["Pd", "4a", 0, 0.1143, 0.8612], ["Pd", "4a", 0, 0.2089, 0.1201], ["Pd", "4a", 0, 0.2294, 0.7352], ["Pd", "4a", 0, 0.3684, 0.5692], ["Pd", "4a", 0, 0.4584, 0.7904], ["Sb", "4a", 0, 0.1075, 0.2583], ["Sb", "4a", 0, 0.274, 0.4199], ["Sb", "4a", 0, 0.4341, 0.2658]], "relaxed_in": "r²SCAN", "starting_structure": "a calculated one from the Alexandria database"}, "ground_state": {"method": "r²SCAN", "program": "our DFT code", "energy_above_hull_meV_per_atom": 53, "magnetic_order": "none"}, "notes_on_the_results": {"notes": ["Part of La 5d lies far down, among the s bands, which pull its lower mark down to −7.2 eV, so that isn't given as a value.", "Within 1.5 eV of the Fermi level the density of states, per eV and atom and averaged over about 0.1 eV, is highest (0.74) at +1.05 eV. Within 1.5 eV of the Fermi level it is lowest (0.19) at +0.65 eV.", "The remaining notes are on the crystal's structure and ground state.", "The crystal's relaxation moved far from the starting structure."]}, "run_times": {"this_property": ["Our DFT code, r²SCAN single point with density of states (20 atoms, 320 k-points, 2,025-point k-mesh for the density of states): 10 min on 16 vCPUs (Intel Xeon)."]}}